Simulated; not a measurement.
{"formula": "CaLaCuAl7", "space_group": "P4mm", "property": "surface energy and work function", "of": {"face": "(1 1 2)", "terminations": ["Al, with Al at 0.12 Å and CaLaAl4 at 0.60 Å beneath it as cut", "CuAl, with CaLaAl4 at 0.64 Å beneath it as cut"]}, "method": {"name": "r²SCAN on a slab", "program": "dft", "known_error": "In our r²SCAN tests, work functions were 0.2 eV too low on average and up to 0.7 (37 faces of 16 crystals), and five elements' mean surface energies within 21% of measurement; compounds' are untested."}, "notes": ["The surface stress is rough: in our test on one face of a metal, it went from 0.8 to 1.9 N/m with the mesh and the thickness.", "The cut breaks 13.2 Al–Al (2.65 to 3.01 Å), 10.6 La–Al (3.25 to 3.60 Å), 7.9 Ca–Al (3.20 to 3.46 Å), 2.6 Ca–Cu (3.29 Å) and 2.6 Cu–Al (2.47 Å) bonds per nm², for the two new faces together.", "The slab's two sides differ, so its energy and stress are their means, and any pair of numbers is in the order of the terminations.", "The slab is bare and stoichiometric. A learned potential (PET-OMat) chose its cut and starting positions, from which r²SCAN relaxed it, with its middle held. A reconstruction may have been missed, and no other thickness was tried."], "structure": {"cell": {"a": 4.257, "c": 11.062}, "sites": [["Ca", "1a", 0, 0, 0], ["La", "1b", 0.5, 0.5, 0.4904], ["Cu", "1b", 0.5, 0.5, 0.1194], ["Al", "1a", 0, 0, 0.3795], ["Al", "1a", 0, 0, 0.6104], ["Al", "1b", 0.5, 0.5, 0.9023], ["Al", "2c", 0.5, 0, 0.2329], ["Al", "2c", 0.5, 0, 0.7532]], "relaxed_in": "r²SCAN", "starting_structure": "a calculated one, made by putting other elements into a structure from the Materials Project or the Crystallography Open Database and relaxing it with the learned potential PET-OMat", "slab": {"atoms": 40, "thickness_A": 10.6, "surface_cell": {"a": 6.02, "b": 12.59, "gamma": 90.0}}}, "values": {"mean_surface_energy_J_per_m2": 1.01, "work_function_eV": [4.1, 3.95], "mean_tensile_surface_stress_averaged_over_directions_N_per_m": 1.2, "outer_atoms_move_out_from_slab_middle_A": [{"Al": 0.16}, {"Al": 0.14, "Cu": -0.44}]}, "ground_state": {"method": "r²SCAN", "program": "dft", "energy_above_hull_meV_per_atom": 3, "magnetic_order": "none"}, "notes_on_the_results": {"notes": ["Another cut of this face gives 1.08 J/m², as the mean of its two sides."]}, "run_times": {"this_property": ["The learned potential PET-OMat, first guess at the structure, which DFT may not use (10 atoms): 9 s on 4 vCPUs (AMD EPYC).", "The learned potential PET-OMat, screening and relaxations of candidate slabs, 3 runs (at most 112 atoms): from 32 s (1 face) to 2.9 min (13 faces) on 16 vCPUs, summing to 4.1 min.", "r²SCAN relaxation in a fixed cell, 5 runs (cell with vacuum): from 9 s (10 atoms, 81 k-points, 4 steps) to 3.0 min (80 atoms, 12 k-points, 6 steps) on 16 vCPUs (AMD EPYC), summing to 4.9 min.", "r²SCAN single point, 9 runs: from 11 s (10 atoms, 1,040 k-points) to 3.1 min (80 atoms, 27 k-points, cell with vacuum) on 16 vCPUs, summing to 8.3 min.", "r²SCAN single point (10 atoms, 169 k-points, cell with vacuum): 19 s on 4 vCPUs (Intel Xeon).", "Together these used 4.6 vCPU-hours.", "These runs were for 5 cuts of its faces together."]}}